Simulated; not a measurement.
{"formula": "Hf2Se3S", "space_group": "P-3m1", "property": "Seebeck coefficient against doping and temperature", "of": {"carriers": "holes"}, "method": {"name": "Boltzmann equation at a constant relaxation time, on HSE06's bands with spin–orbit coupling, as our own script fitted them to its levels and r²SCAN's", "program": "The DFT code and BoltzTraP2 26.3.1", "known_error": "In our tests on 16 doped crystals with gaps under 1 eV in r²SCAN, it missed 66 measured coefficients by 20 μV/K in the median, and nine in ten by under 70."}, "notes": ["BoltzTraP2 interpolated the bands from 161 k-points that symmetry leaves distinct, and misses further points near the edges by about 1 meV.", "Each mass is that of one parabolic band with as many holes and the same conductivity or Seebeck coefficient. Those are of the holes alone, and count the undoped crystal's own among them.", "The values without an axis are for grains of all orientations side by side.", "While one sign of carrier conducts, the coefficient depends on how the relaxation time changes with energy, and not on its length. The second set of values has scattering in proportion to the density of states, which in doped crystals missed measurements by more, nearly always falling short, and sometimes had the wrong sign.", "The highest power factor is sought among the dopings of 10¹⁷ to 10²¹ per cm³ that give the coefficient the carriers' own sign, and leave the Fermi level within 0.5 eV of the gap.", "Doping only moves the Fermi level in the static crystal's bands, which is crude at 10²¹ per cm³. Phonon drag and polarons are left out, and whether the crystal can be so doped or so heated isn't calculated.", "The remaining notes are on the crystal's structure and ground state.", "With spin–orbit coupling a gap in r²SCAN+rVV10 is usually too narrow, so it needn't be nearer the real one than the gap without."], "caution": "Some of these results are doubtful; see the notes after them.", "values": {"net_doping_per_cm3": [1e+18, 1e+19, 1e+20, 1e+21], "seebeck_coefficient_microvolt_per_K": {"300 K": [448, 263, 123, 31], "600 K": [575, 380, 199, 64], "900 K": [601, 440, 250, 93]}, "seebeck_coefficient_with_scattering_by_density_of_states_microvolt_per_K": {"300 K": [341, 161, 58, 14], "600 K": [475, 282, 124, 33], "900 K": [534, 356, 177, 52]}, "seebeck_coefficient_by_axis_microvolt_per_K": {"a": {"300 K": [438, 252, 116, 31], "600 K": [566, 370, 192, 64], "900 K": [590, 434, 245, 94]}, "c": {"300 K": [541, 344, 155, 30], "600 K": [622, 424, 227, 61], "900 K": [648, 465, 268, 89]}}, "conductivity_over_relaxation_time_1e18_per_ohm_m_s": {"300 K": [0.071, 0.68, 5.8, 42], "600 K": [0.058, 0.57, 5.4, 41], "900 K": [0.054, 0.51, 4.9, 40]}, "conductivity_over_relaxation_time_by_axis_1e18_per_ohm_m_s": {"a": {"300 K": [0.096, 0.91, 7.2, 47], "600 K": [0.072, 0.71, 6.4, 47], "900 K": [0.065, 0.61, 5.8, 46]}, "c": {"300 K": [0.021, 0.23, 3.1, 31], "600 K": [0.03, 0.3, 3.2, 30], "900 K": [0.032, 0.31, 3.2, 28]}}, "undoped_seebeck_coefficient_microvolt_per_K": {"600 K": 173, "900 K": 88}, "undoped_seebeck_coefficient_with_scattering_by_density_of_states_microvolt_per_K": {"600 K": 451, "900 K": 304}, "undoped_seebeck_coefficient_by_axis_microvolt_per_K": {"a": {"600 K": 121, "900 K": 22}, "c": {"600 K": 487, "900 K": 473}}, "undoped_conductivity_over_relaxation_time_1e18_per_ohm_m_s": {"600 K": 0.00025, "900 K": 0.016}, "undoped_conductivity_over_relaxation_time_by_axis_1e18_per_ohm_m_s": {"a": {"600 K": 0.00032, "900 K": 0.02}, "c": {"600 K": 0.00011, "900 K": 0.0069}}, "undoped_carriers_of_each_sign_per_cm3": {"600 K": 2600000000000000.0, "900 K": 1.7e+17}, "fermi_level_below_the_valence_band_top_eV": {"300 K": [-0.06, 0.0, 0.09, 0.33], "600 K": [-0.2, -0.08, 0.06, 0.32], "900 K": [-0.36, -0.18, 0.01, 0.3]}, "conductivity_mass_in_electron_masses": {"300 K": [0.4, 0.41, 0.48, 0.67], "600 K": [0.49, 0.49, 0.53, 0.69], "900 K": [0.55, 0.55, 0.57, 0.71]}, "seebeck_mass_in_electron_masses": {"300 K": [0.7, 0.75, 1.0, 1.0], "600 K": [0.94, 0.96, 1.0, 1.1], "900 K": [1.0, 1.0, 1.1, 1.1]}, "highest_power_factor_over_relaxation_time_1e10_W_per_m_K2_s": {"300 K": 9.0, "600 K": 24, "900 K": 39}, "doping_at_that_power_factor_per_cm3": {"300 K": 1e+20, "600 K": 2e+20, "900 K": 4e+20}, "seebeck_coefficient_at_that_power_factor_microvolt_per_K": {"300 K": 106, "600 K": 142, "900 K": 151}, "gap_of_these_bands_eV": 1.05}, "structure": {"cell": {"a": 7.438, "c": 6.157}, "sites": [["Hf", "1a", 0, 0, 0], ["Hf", "3e", 0.5, 0, 0], ["Se", "6i", 0.1664, 0.8336, 0.2564], ["S", "2d", "1/3", "2/3", 0.7757]], "relaxed_in": "r²SCAN+rVV10", "starting_structure": "a calculated one from the Alexandria database"}, "ground_state": {"method": "r²SCAN+rVV10", "program": "dft", "energy_above_hull_meV_per_atom": 3, "magnetic_order": "none"}, "notes_on_the_results": {"notes": ["The bands are r²SCAN's, corrected by a fit to HSE06's own levels at 36 k-points. Near the edges the fit misses a point that is left out of it by about 2 meV, on average.", "The bands have a gap of 1.05 eV, against a gap of 0.70 eV in r²SCAN with spin–orbit coupling.", "Within 0.3 eV of their top, the valence bands have maxima at Γ (one valley) and at Γ (one valley, 0.05 eV lower).", "The undoped crystal's own electrons and holes change the coefficient by 10 μV/K or more up to 10¹⁸ per cm³ at 900 K, and the second set's often at heavier doping and lower temperature too. Those values hang on the gap, and on giving electrons and holes the same relaxation time.", "The undoped values hang on the gap, and the coefficient above all on the assumption that electrons and holes have the same relaxation time. At 600 K they hold only for a perfect crystal, since a real one's defects can outnumber so few carriers. At 300 K the gap is too wide for the sums to give them.", "The remaining notes are on the crystal's structure and ground state.", "At its size, the gap in r²SCAN+rVV10 is typically 20 to 40% too narrow, by our tests, and can be under half the real one."]}, "run_times": {"this_property": ["r²SCAN single point, 2 runs (12 atoms): 13 s (36 k-points) and 15 s (150 k-points) on 4 vCPUs (AMD EPYC).", "r²SCAN single point with band energies (12 atoms, 5×5×5 k-mesh, bands at 87 k-points): 13 s on 16 vCPUs (AMD EPYC).", "r²SCAN single point with band energies, 2 runs (12 atoms, 5×5×5 k-mesh): 17 s (bands at 18 k-points) and 22 s (bands at 17 k-points) on 4 vCPUs (AMD EPYC).", "r²SCAN+SOC single point with band energies, 6 runs (12 atoms, 80 k-points): from 12 s (bands at 6 k-points) to 91 s (bands at 66 k-points) on 16 vCPUs (Intel Xeon), summing to 3.9 min.", "Gaussian-process model of a hybrid's correction to the bands, 3 runs: 1 s each on 4 vCPUs (AMD EPYC), summing to 3 s.", "HSE06+SOC single point with band energies, 5 runs (12 atoms, 18 k-points, bands at 6 k-points, light settings): 93 s to 2.1 min each on 32 vCPUs (Intel Xeon), summing to 9.3 min.", "BoltzTraP2, band interpolation and Boltzmann transport (12 atoms, 8 bands, 161 irreducible k-points): 3 s on 4 vCPUs (AMD EPYC).", "BoltzTraP2, band interpolation and search for valleys (12 atoms, 8 bands, 161 irreducible k-points): 2 s on 4 vCPUs (AMD EPYC).", "Together these used 6.2 vCPU-hours."]}}